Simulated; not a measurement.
{"material": "amorphous SiO₂/largely crystalline HfO₂ with an oxide layer of 75% Rb and 25% Ge", "family": "dipole layers between amorphous silica and largely crystalline hafnia", "design": {"dopant": "Rb", "codopant": "Ge", "share": 25}, "added_cations_1e14_per_cm2": {"Ge": 1.81, "Rb": 5.44}, "method": "Learned potentials made this structure. NEP89 quenched the two films, and PET-MAD relaxed them, and then, with every mass set to 25 u, melted the middle of the stack at 5000 K, held it at 3200 K for 4.5 ps, cooled it to 1400 K in 9 ps and then to 100 K, and relaxed it. r²SCAN at 500 eV (PAW, Γ point, dipole correction) then relaxed it for up to 12 steps, towards 0.12 eV/Å. Atoms tagged 0 stayed where the potentials put them, and those tagged 2 moved as one body. The undoped stacks' and crystalline oxides' values were calculated beforehand in the DFT code, with the same PAW files. A threshold shift is the vacuum step of a blank, which is the same stack with a layer of HfO₂, less this stack's.", "check_against_measurements": "This method missed its check: for six elements, differences between mean shifts were 0.32 V off, where 0.25 was allowed and predicting no change gives 0.44. That supports a large change's direction, and not its size. The other quantities are unchecked. No measured shift was compared for Ge. No measured shift was compared for Rb.", "limits": "There is no silicon channel, gate metal or fixed charge, and the layer was put at the interface by hand. The potentials have no explicit long-range electrostatics. PET-MAD's energies favour large dipoles more than r²SCAN's do, so it probably exaggerates differences between layers. The slab's free faces can set its gap. The melt's height is fixed by an assumed volume for each oxide, which the added thickness mostly repeats.", "note": "This is one small glass. Its step scatters from glass to glass by 0.6 to 1.2 V, depending on the layer, so only the mean of many is a prediction. A state's shares are as the DFT code divides it among the atoms, and another division would give other shares.", "zero_of_the_shifts": "The blank only adds HfO₂ to HfO₂, which should shift nothing, yet its vacuum step lies 0.26 ± 0.05 V from that of the stack with no layer, for an unknown cause. So the zero of these shifts is unsure by about that much, and those from the blank were mostly more negative than the measured ones.", "threshold_shift_of_all_cells_V": {"mean": -1.638, "standard_error": 0.102, "cells": 123, "mean_from_the_stack_with_no_layer": -1.373}, "r2SCAN": {"vacuum_step_hafnia_less_silica_eV": 1.433, "slab_gap_eV": 3.102, "highest_filled_state_shares": {"O": 0.94, "Si": 0.0, "Hf": 0.01, "Rb": 0.02, "Ge": 0.04}, "lowest_empty_state_shares": {"O": 0.69, "Si": 0.26, "Hf": 0.0, "Rb": 0.05, "Ge": 0.0}, "threshold_shift_V": -3.077, "largest_force_left_eV_per_angstrom": 0.111, "dopants": {"Ge": {"effective_coordination_number": 3.76, "oxygen_bond_angstrom": 1.756, "share_of_its_oxygens_on_Si": 0.25, "share_of_its_oxygens_on_Hf": 0.5}, "Rb": {"effective_coordination_number": 5.56, "oxygen_bond_angstrom": 2.965, "share_of_its_oxygens_on_Si": 0.56, "share_of_its_oxygens_on_Hf": 0.37}}, "Si_O_Si_bridges": 47, "oxygens_on_one_Si": 3, "O_O_bonds": 0}, "structure_from_the_learned_potentials": {"cell_angstrom": [10.5, 10.5, 29.0], "elements": "O Si Si O O Si Si O O Si O O Si O O O O O Si O O O O O O O O O Si O O Si O O O Si Si O O O Si O O O Si O O Si O O Si Si Si O Si O O O O Si O O Si Si Si O Si Si O O O O O O Hf O Hf Hf O O O O Hf Hf O Hf O O O O O O Hf Hf O O Hf Hf O O Hf O O Hf Hf O O O O Hf Hf O O Hf O O Hf O O O O O Hf O O Hf O Hf O Hf O O O O Hf O O O Hf O O O O Hf O Rb O O O Rb Rb Ge Rb O Rb Rb Ge O O", "tags": "011101000001011010001111010101010000000011110111101000111001010111011001112211222121221112221211221122122221111211211122121212111222221211221121111111111111111", "positions_angstrom": [[0.079, 10.281, 7.569], [7.206, 0.116, 12.014], [7.483, 5.966, 10.032], [1.171, 3.636, 9.704], [1.404, 2.57, 7.365], [7.446, 3.873, 8.768], [5.028, 10.358, 6.933], [2.867, 2.865, 5.255], [10.083, 4.404, 7.589], [9.795, 4.608, 5.977], [2.537, 8.238, 8.337], [8.669, 2.966, 9.256], [1.362, 2.436, 5.744], [8.751, 6.864, 10.463], [3.514, 0.313, 10.557], [9.0, 10.304, 5.41], [8.634, 9.219, 9.207], [5.268, 10.115, 8.512], [1.043, 3.939, 8.165], [8.203, 4.44, 5.626], [8.209, 9.417, 11.629], [6.246, 6.846, 10.55], [10.047, 2.984, 11.566], [0.29, 8.638, 10.023], [4.459, 1.349, 6.63], [1.518, 9.887, 11.902], [0.972, 0.906, 5.353], [4.294, 8.323, 10.22], [0.024, 10.211, 5.932], [1.605, 4.683, 12.038], [4.045, 9.175, 6.4], [2.61, 0.578, 11.893], [6.815, 3.069, 7.409], [0.403, 8.743, 5.41], [2.076, 5.134, 7.77], [9.358, 0.05, 8.621], [3.682, 5.298, 7.992], [0.218, 3.483, 5.217], [10.279, 6.094, 5.527], [7.656, 1.917, 5.29], [4.646, 6.765, 10.481], [1.822, 7.228, 12.77], [6.974, 4.388, 10.312], [2.011, 2.071, 11.676], [0.621, 7.326, 6.15], [4.237, 5.549, 9.459], [3.246, 0.516, 13.401], [4.757, 9.885, 10.076], [5.915, 10.308, 11.071], [2.228, 7.192, 5.94], [1.005, 8.646, 12.81], [4.264, 2.882, 6.101], [7.805, 0.562, 6.155], [8.265, 0.832, 7.7], [9.083, 2.11, 10.571], [6.916, 0.272, 13.558], [7.654, 5.495, 8.404], [6.435, 10.212, 6.151], [4.238, 3.925, 7.358], [2.185, 6.152, 11.635], [4.31, 6.599, 7.238], [1.663, 6.526, 10.122], [3.308, 7.849, 6.949], [1.12, 3.328, 11.284], [1.158, 7.711, 9.076], [9.933, 0.93, 9.855], [7.058, 3.302, 5.838], [9.255, 8.481, 10.764], [3.819, 6.233, 11.758], [5.545, 3.432, 5.222], [0.199, 7.421, 7.735], [10.044, 8.197, 12.334], [9.639, 7.292, 20.073], [1.889, 5.506, 18.056], [4.134, 3.752, 22.257], [0.252, 3.755, 23.732], [5.754, 9.03, 19.611], [3.103, 7.23, 18.586], [5.549, 5.507, 21.775], [3.02, 5.502, 21.969], [2.694, 0.251, 23.78], [9.628, 1.961, 18.15], [6.797, 2.001, 23.358], [0.473, 5.493, 19.651], [8.271, 5.502, 21.97], [6.798, 9.0, 23.358], [7.036, 5.593, 17.968], [1.667, 3.774, 19.968], [4.344, 5.501, 18.2], [7.943, 7.25, 23.782], [5.503, 3.755, 23.73], [5.546, 2.005, 21.772], [3.09, 3.76, 18.559], [1.549, 8.999, 23.359], [6.898, 3.758, 19.716], [9.646, 3.728, 20.072], [1.548, 5.501, 23.36], [4.135, 7.252, 22.259], [9.644, 9.067, 18.116], [8.179, 4.066, 16.257], [1.548, 2.001, 23.358], [0.252, 0.255, 23.731], [1.933, 2.098, 18.08], [9.385, 3.752, 22.258], [9.384, 7.253, 22.258], [0.252, 7.256, 23.734], [0.298, 2.006, 21.774], [7.147, 1.865, 18.015], [9.656, 0.251, 20.142], [8.368, 7.349, 18.361], [5.773, 5.512, 19.628], [3.021, 9.001, 21.97], [1.664, 7.22, 19.985], [8.396, 3.675, 18.294], [7.944, 0.25, 23.78], [4.387, 8.896, 18.122], [8.341, 0.264, 18.593], [4.391, 3.74, 20.131], [2.693, 7.249, 23.782], [3.02, 2.003, 21.969], [9.588, 5.513, 18.206], [8.27, 9.002, 21.97], [3.072, 0.227, 18.21], [2.694, 3.751, 23.783], [1.645, 0.227, 19.722], [9.384, 0.253, 22.257], [4.374, 0.26, 19.982], [5.752, 1.986, 19.586], [6.913, 0.267, 20.006], [4.133, 0.252, 22.257], [5.502, 0.256, 23.73], [0.299, 5.506, 21.775], [8.27, 2.003, 21.968], [5.502, 7.255, 23.733], [0.539, 8.979, 19.611], [0.298, 9.005, 21.774], [7.16, 9.128, 18.062], [6.892, 7.27, 19.811], [6.799, 5.501, 23.359], [5.549, 9.005, 21.775], [4.393, 7.252, 20.15], [5.951, 5.683, 15.104], [7.944, 3.751, 23.782], [0.543, 2.008, 19.615], [1.277, 9.086, 14.371], [5.362, 2.111, 15.316], [3.094, 0.149, 16.135], [4.4, 2.096, 18.078], [1.902, 8.841, 18.041], [5.078, 8.367, 14.76], [8.97, 2.545, 14.156], [7.273, 5.598, 16.129], [0.551, 6.478, 15.748], [8.315, 7.048, 16.266], [8.942, 9.466, 14.93], [7.646, 7.679, 6.903], [2.003, 0.26, 14.773], [0.663, 1.271, 14.713], [7.868, 1.55, 11.447]]}, "structure_after_r2SCAN": {"cell_angstrom": [10.5, 10.5, 29.0], "elements": "O Si Si O O Si Si O O Si O O Si O O O O O Si O O O O O O O O O Si O O Si O O O Si Si O O O Si O O O Si O O Si O O Si Si Si O Si O O O O Si O O Si Si Si O Si Si O O O O O O Hf O Hf Hf O O O O Hf Hf O Hf O O O O O O Hf Hf O O Hf Hf O O Hf O O Hf Hf O O O O Hf Hf O O Hf O O Hf O O O O O Hf O O Hf O Hf O Hf O O O O Hf O O O Hf O O O O Hf O Rb O O O Rb Rb Ge Rb O Rb Rb Ge O O", "tags": "011101000001011010001111010101010000000011110111101000111001010111011001112211222121221112221211221122122221111211211122121212111222221211221121111111111111111", "positions_angstrom": [[0.079, 10.281, 7.569], [7.14, 0.117, 11.968], [7.438, 5.95, 10.034], [1.083, 3.706, 9.708], [1.404, 2.57, 7.365], [7.446, 3.87, 8.761], [5.028, 10.358, 6.933], [2.867, 2.865, 5.255], [10.083, 4.404, 7.589], [9.795, 4.608, 5.977], [2.537, 8.238, 8.337], [8.676, 2.965, 9.224], [1.362, 2.436, 5.744], [8.707, 6.858, 10.42], [3.435, 0.29, 10.393], [9.0, 10.304, 5.41], [8.602, 9.215, 9.152], [5.268, 10.115, 8.512], [1.043, 3.939, 8.165], [8.203, 4.44, 5.626], [8.141, 9.427, 11.541], [6.209, 6.8, 10.602], [9.976, 2.989, 11.563], [0.237, 8.644, 9.964], [4.459, 1.349, 6.63], [1.446, 9.893, 11.745], [0.972, 0.906, 5.353], [4.28, 8.291, 10.209], [0.024, 10.211, 5.932], [1.51, 4.704, 12.048], [4.045, 9.175, 6.4], [2.536, 0.586, 11.723], [6.815, 3.069, 7.409], [0.403, 8.743, 5.41], [2.076, 5.134, 7.77], [9.358, 0.05, 8.621], [3.682, 5.298, 7.992], [0.218, 3.483, 5.217], [10.279, 6.094, 5.527], [7.656, 1.917, 5.29], [4.611, 6.736, 10.514], [1.758, 7.283, 12.728], [6.968, 4.362, 10.3], [1.99, 2.096, 11.491], [0.621, 7.326, 6.15], [4.241, 5.534, 9.455], [3.183, 0.543, 13.209], [4.709, 9.861, 10.05], [5.815, 10.309, 11.079], [2.228, 7.192, 5.94], [0.936, 8.696, 12.719], [4.264, 2.882, 6.101], [7.805, 0.562, 6.155], [8.265, 0.832, 7.7], [9.047, 2.104, 10.555], [6.878, 0.304, 13.504], [7.607, 5.497, 8.394], [6.435, 10.212, 6.151], [4.238, 3.925, 7.358], [2.125, 6.165, 11.647], [4.31, 6.599, 7.238], [1.639, 6.535, 10.115], [3.308, 7.849, 6.949], [1.043, 3.347, 11.282], [1.149, 7.715, 9.074], [9.922, 0.928, 9.855], [7.058, 3.302, 5.838], [9.204, 8.472, 10.72], [3.752, 6.19, 11.753], [5.545, 3.432, 5.222], [0.199, 7.421, 7.735], [9.981, 8.201, 12.254], [8.984, 7.555, 19.661], [1.215, 5.763, 17.643], [3.468, 4.012, 21.853], [-0.414, 4.015, 23.327], [5.11, 9.266, 19.218], [2.436, 7.501, 18.172], [4.884, 5.767, 21.37], [2.354, 5.762, 21.565], [2.028, 0.511, 23.376], [8.985, 2.211, 17.713], [6.132, 2.261, 22.953], [-0.174, 5.763, 19.255], [7.606, 5.763, 21.565], [6.133, 9.261, 22.954], [6.382, 5.786, 17.553], [1.006, 4.037, 19.565], [3.682, 5.764, 17.791], [7.278, 7.511, 23.377], [4.837, 4.015, 23.325], [4.881, 2.265, 21.368], [2.433, 4.027, 18.172], [0.883, 9.26, 22.955], [6.248, 4.026, 19.354], [8.986, 3.976, 19.656], [0.883, 5.761, 22.956], [3.47, 7.512, 21.854], [8.989, 9.321, 17.712], [7.65, 4.304, 15.85], [0.883, 2.261, 22.953], [-0.413, 0.515, 23.327], [1.283, 2.343, 17.687], [8.72, 4.012, 21.853], [8.719, 7.514, 21.854], [-0.414, 7.517, 23.329], [-0.368, 2.266, 21.37], [6.497, 2.152, 17.628], [8.988, 0.515, 19.724], [7.726, 7.592, 17.962], [5.099, 5.766, 19.228], [2.355, 9.261, 21.565], [1.005, 7.491, 19.564], [7.738, 3.931, 17.939], [7.278, 0.511, 23.376], [3.761, 9.115, 17.74], [7.673, 0.521, 18.192], [3.735, 4.022, 19.734], [2.028, 7.509, 23.378], [2.354, 2.264, 21.564], [8.933, 5.766, 17.817], [7.605, 9.263, 21.565], [2.448, 0.511, 17.919], [2.029, 4.011, 23.379], [0.982, 0.51, 19.39], [8.718, 0.513, 21.852], [3.728, 0.516, 19.589], [5.109, 2.268, 19.212], [6.253, 0.521, 19.591], [3.468, 0.513, 21.852], [4.836, 0.516, 23.326], [-0.366, 5.767, 21.371], [7.605, 2.263, 21.563], [4.836, 7.515, 23.329], [-0.118, 9.259, 19.218], [-0.367, 9.265, 21.369], [6.503, 9.377, 17.641], [6.244, 7.508, 19.38], [6.133, 5.761, 22.955], [4.883, 9.265, 21.37], [3.731, 7.501, 19.738], [5.354, 5.795, 14.682], [7.279, 4.011, 23.378], [-0.118, 2.267, 19.214], [1.143, 9.242, 14.233], [4.934, 2.533, 15.064], [2.793, 0.461, 15.89], [3.763, 2.406, 17.725], [1.271, 9.179, 17.677], [4.934, 8.834, 15.01], [8.656, 2.464, 14.178], [6.662, 5.788, 15.726], [-0.286, 5.875, 15.3], [7.664, 7.265, 15.857], [8.887, 9.473, 14.827], [7.644, 7.682, 6.901], [1.817, 0.444, 14.483], [0.561, 1.508, 14.165], [7.786, 1.536, 11.343]]}, "run_times": ["melt and quench of 2 cells with the learned potential PET-MAD, 64 runs (159 atoms): 2,054 to 6,371 s each on 4 vCPUs (AMD EPYC, Intel Xeon).", "r²SCAN relaxation, 125 runs (159 atoms): 105 to 773 s each on 16 vCPUs (AMD EPYC, Intel Xeon).", "HSE06 single point, 4 runs (159 atoms): 440 to 1,208 s each on 16 vCPUs (AMD EPYC, Intel Xeon)."]}